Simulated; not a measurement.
{"formula": "TiPd", "space_group": "Pmma", "property": "Bader charges", "method": {"name": "r²SCAN, with Bader's analysis of the density", "program": "our DFT code", "known_error": "In our tests on over 100 crystals, our DFT code's and VASP's mean charges of an element differed by 0.01 e in the median, and by about 0.3 e at most, in perchlorates, where our DFT code's match a calculation with all the electrons."}, "notes": ["A Bader charge is not an oxidation state: in a salt it's usually smaller, and in an alloy it also counts how the atoms share the space.", "Our own script averages the atoms' charges, and gives any maximum of the density on a bond between two like atoms of a non-metal or metalloid to those atoms.", "Electrons between the atoms, as in an electride, count as an atom's unless the density has a maximum there.", "The remaining notes are on the crystal's structure and ground state.", "A real form can lie above another if it is made at high pressure or temperature. DFT can also misrank two forms, as r²SCAN puts rutile above anatase, and hcp Co above bcc.", "r²SCAN can give a metal moments that are too large, or that the real one lacks, and can choose the wrong order."], "caution": "The crystal's structure or ground state is in some doubt; see the notes after the results.", "structure": {"cell": {"a": 4.508, "b": 2.837, "c": 4.856}, "sites": [["Ti", "2e", 0.25, 0, 0.1934], ["Pd", "2f", 0.25, 0.5, 0.6822]], "relaxed_in": "r²SCAN", "starting_structure": "a calculated one from the Materials Project"}, "values": {"mean_charges_e": {"Ti": 1.28, "Pd": -1.28}, "mean_basin_volumes_Å3": {"Ti": 10.8, "Pd": 20.2}}, "ground_state": {"method": "r²SCAN", "program": "our DFT code", "energy_above_hull_meV_per_atom": 6, "magnetic_order": "antiferromagnetic", "kind_of_order_is_decided_in_this_method": false}, "notes_on_the_results": {"notes": ["The remaining notes are on the crystal's structure and ground state.", "The crystal lies 6 meV per atom above another structure of this formula, one built by analogy in space group P31m.", "The magnetic order is undecided, since the lowest states are too close to rank with confidence."]}, "run_times": {"this_property": ["Our DFT code, r²SCAN single point with Bader charges (8 atoms, 1,760 k-points, spin-polarised): 44 s on 16 vCPUs (Intel Xeon)."]}}